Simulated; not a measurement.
{"formula": "Bi6TeO12", "space_group": "R-3", "property": "point defect", "of": {"defect": "Cl on O's site", "site": ["O", "18f", 0.039, 0.2019, 0.3902]}, "method": {"name": "r²SCAN+rVV10 supercell at one k-point, searched from several starting structures in PBEsol, corrected for its size, and set against HSE06's band edges", "program": "VASP 6.6.1, with our DFT code for the band edges and the permittivity, and pydefect 0.10.1 for the correction", "known_error": "Twenty donors' levels were 0.15 eV from measured ones on average, but the seven deeper than 0.1 eV were 0.4 off and the worst 1.4; formation energies were 0.5 eV off for Schottky and Frenkel pairs, nearly all in halides, and a like calculation of neutral oxygen vacancies was 0.8 eV off."}, "notes": ["Charges from +1 to −1 were calculated, in a supercell of 76 atoms whose images lie 10.4 Å apart. There, at one mean-value k-point, away from Γ, VASP relaxed twelve defect structures with PBEsol, and then, with r²SCAN+rVV10, the best at each charge that the defect held. A relaxation stops, often at its first step in the second functional, once it is predicted to gain under 4 meV more in the first or 8 meV in the second, and that gain is counted. One that runs out of steps may have up to 50 meV left. The size correction (after Kumagai and Oba) uses a static permittivity of 21 to 40 by axis. Of two sites it is on the one that is lowest at a charge of +1, by 0.01 eV in PBEsol. Its other charges were started only there, and on another site its levels may differ.", "Cl₂ and O₂ are taken as no richer than at 1000 K and 1 bar, and all else is at 0 K.", "Only the nearest neighbours are listed, so longer bonds may be left out. In such a compound of Bi, HSE06's gap may be too wide as well as too narrow, and the levels' depths err with it. The edges' error also passes into the formation energies of charged states, and of those with a shallow or localised carrier.", "The remaining notes are on the crystal's structure and ground state.", "Without spin–orbit coupling, a wide gap in r²SCAN+rVV10 of an oxide of Bi is typically within about 10% of the measured edge of absorption.", "With spin–orbit coupling a gap in r²SCAN+rVV10 is usually too narrow, so it needn't be nearer the real one than the gap without."], "structure": {"cell": {"a": 10.41, "c": 9.317}, "sites": [["Bi", "18f", 0.0465, 0.2393, 0.6558], ["Te", "3a", 0, 0, 0], ["O", "18f", 0.0428, 0.172, 0.8845], ["O", "18f", 0.039, 0.2019, 0.3902]], "relaxed_in": "r²SCAN+rVV10", "starting_structure": "a calculated one from the Open Quantum Materials Database"}, "values": {"host_band_gap_eV": 3.52, "stable_charges": [1, -1], "transition_levels": [{"charges": "+1/-1", "above_valence_band_eV": 2.04, "below_conduction_band_eV": 1.49}], "formation_energy_with_fermi_level_at_valence_band_top_eV": {"+1": 0.53, "0": 3.16, "-1": 4.6}, "formation_energy_with_fermi_level_in_mid_gap_eV": 2.29, "growth_for_these_energies": {"favours_the_defect": "most", "chemical_potentials_from_elements_at_0_K_eV": {"Cl": -2.15, "O": -1.74}, "in_equilibrium_with": ["the phases into which the crystal would decompose, in its place", "solid Bi₂O₃ from the Materials Project", "solid Bi₆Te₂O₁₅", "solid Bi₃O₄Cl (structure by analogy)", "solid Bi₂O₂(TeO₃) from the Materials Project"]}}, "ground_state": {"method": "r²SCAN+rVV10", "program": "our DFT code", "energy_above_hull_meV_per_atom": 17, "magnetic_order": "none"}, "notes_on_the_results": {"notes": ["Aligned by the mean electrostatic potential, HSE06's valence-band top lies 0.46 eV below r²SCAN+rVV10's, and its conduction-band bottom 0.27 eV above r²SCAN+rVV10's, whose gap is 2.79 eV with the supercell's settings. These values leave out spin–orbit coupling, which narrows the ground state's gap by 0.23 eV. Unless it is said below, a deep level stays put while those edges move, so its depth changes by that edge's shift.", "The level (+1/−1) takes more than one electron at once (negative U), and there the charge 0 lies 0.59 eV higher.", "At a charge of +1, it has 4 Bi at 2.56 to 2.82 Å and 5 O at 2.85 to 3.05 Å, where O had 4 Bi at 2.17 to 2.67 Å and 5 O at 2.81 to 3.18 Å, and lies 0.3 Å off the site. At a charge of −1, it has 4 Bi at 2.60 to 3.09 Å and 4 O at 2.93 to 3.16 Å, where O had 4 Bi at 2.17 to 2.67 Å and 4 O at 2.81 to 3.18 Å, and lies 0.6 Å off the site, and 2 O atoms have moved 0.7 to 0.9 Å off their sites.", "These energies put the crystal 17 meV per atom above its competing phases of other formulas, which is within the functional's error, so it is taken as level with them, which narrows the chemical potentials' range or fixes them."]}, "run_times": {"this_property": ["Our DFT code, r²SCAN single point (19 atoms, 54 k-points): 9 s on 4 vCPUs (AMD EPYC).", "Our DFT code, r²SCAN single point (19 atoms, 144 k-points): 9 s on 16 vCPUs (AMD EPYC).", "Our DFT code, r²SCAN single point with band energies, 3 runs (19 atoms, 54 k-points): from 9 s (bands at 48 k-points) to 12 s (bands at 68 k-points) on 16 vCPUs (AMD EPYC), summing to 30 s.", "Our DFT code, r²SCAN single point with band energies (19 atoms, 80 k-points, bands at 4 k-points): 12 s on 4 vCPUs (AMD EPYC).", "Our DFT code, HSE06 single point with band energies (19 atoms, 54 k-points, bands at 3 k-points): 1.8 min on 16 vCPUs (AMD EPYC).", "Our DFT code, r²SCAN DFPT Γ-point phonons, permittivity and Born charges with their ground state (19 atoms, 54 k-points, further k-points of its own for the field's response): 49 s on 16 vCPUs (AMD EPYC).", "pydefect, finite-size charge corrections, 11 runs: 2 to 4 s each on 4 vCPUs, summing to 28 s.", "Its runs, timed or not, include those on the perfect crystal, and any on an element, but not those behind its hull of competing phases."]}}